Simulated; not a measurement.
{"title": "On CdF₂(111), one Cd atom takes 2 hfac in exchange for the surface's halide", "sort": "ligand exchange", "process": "A model of a step in thermal atomic layer etching. Materials and reagents are varied systematically, so this pair needn't be a known or workable etch.", "surface": "CdF₂(111). The reacting atom is one of the top Cd atoms, chosen for its low coordination. It starts with 7 F as neighbours, of which no F is terminal.", "notation": "Each energy is that of its equation's right side less the left, so it's negative where energy is released. What isn't in square brackets is a gas. hfac is hexafluoroacetylacetonate.", "series": [{"series": "On fluorides and fluorinated surfaces, a metal atom takes 2 hfac in exchange for the surface's halide", "what_changes": "the surface", "here": "CdF₂(111)"}, {"series": "On the (111) face of a fluorite difluoride, a metal atom takes 2 hfac in exchange for the surface's halide", "what_changes": "the compound", "here": "CdF₂"}, {"series": "On CdF₂(111), one Cd atom takes 2 of an anionic ligand in exchange for the surface's halide", "what_changes": "the ligand", "here": "hfac"}, {"series": "On CdF₂(111), one Cd atom takes one hfac after another", "what_changes": "their number", "here": 2}, {"series": "On fluorides and fluorinated surfaces, a metal atom takes as many hfac as its valence", "what_changes": "the surface", "here": "CdF₂(111)"}], "method": {"slab": "The slab was cut from the crystal, at r²SCAN+rVV10's lattice, as a stoichiometric and nonpolar one whose ending the learned potential PET-MAD chose. Both its sides were relaxed in r²SCAN+rVV10 before its lowest atoms were held. For this record DFT relaxed all but the 24 held atoms of the slab's 108 (Cd₃₆F₇₂), in a periodic cell of 13.14 by 13.14 Å at 60° (1.50 nm²) that is 27.5 Å high.", "dft": "Plane-wave PAW DFT in our DFT code, with a cutoff of 570 eV (around which the plane waves fade out), the Γ point alone, Gaussian smearing of 0.02 eV and a dipole correction. Each gas is one molecule in a box, at the same cutoff. Structures were converged on r²SCAN+rVV10's own forces, to 0.03 eV/Å unless a doubt says otherwise, by our optimiser, in which a learned potential only chooses the next point. Each energy is then a single point with a search for lower electronic states, magnetic ones included. The values in HSE06-D3(BJ), rev-vdW-DF2, RPBE and ωB97M-V are such single points on r²SCAN+rVV10's structures, and not those methods' own minima or saddles. RPBE has no dispersion term, so can put a state that dispersion binds, as it does a large adsorbed molecule, far too high.", "search": "Each changed surface was searched with the potential PET-MAD-S 1.6, learned from r²SCAN without spin, with D3(BJ) added, in 144 to 480 relaxations from random starts, short hot dynamics, ligands placed anew and hops of anions. Only forms in which every ligand is whole and bonded to the reacting atom, and no other metal atom has moved by over 1.6 Å, were counted. Those counts include a deeper search, from new starts and with more moves of anions, for the surface with 2 hfac on its Cd atom and 2 F fewer and the surface without its Cd atom and 2 F. The vacancy was also searched without the limit on moves, which gained 0.1 eV at most. Molecules' shapes and spins were searched with the learned potential OrbMol-v2. DFT relaxed the lowest one or few of each, and its own lowest is given. A lower form may exist.", "crystal": "The bulk crystal is CdF₂ in the space group Fm-3m, relaxed in r²SCAN+rVV10, with a 7×7×7 mesh of k-points."}, "known_errors": ["This sort missed our check against the temperatures at which chlorosilanes and TiCl₄ begin to etch fluoride powders, which tests only an order. Over 17 cases, the energy of an atom's whole removal from one flat face in r²SCAN+rVV10 put 28 of 38 like pairs (74%) in the measured order, where the mark was 75% and chance gives 50%. Those cases rest on seven slabs, and no other ligand or sort of surface was tested.", "A search with twice the effort and another seed led DFT to a form of one of the changed surfaces over 0.1 eV lower in 11 of 46 repeated cases (by up to 1.33 eV). Those repeats were made without any deeper search. On halides, slabs with 1.5 to 2.1 times the atoms changed 12 cases' energies by 0.076 eV on average (2.1% of their mean size), and by at most 0.22. VASP, on the same structures and where it found the same total moments, changed 26 cases' energies by 0.035 eV on average (1.3% of their mean size), and by at most 0.18. A finer k-mesh changed 24 cases' energies by 0.007 eV on average (0.2% of their mean size), and by at most 0.08.", "With two or more ligands on the atom, one search alone can miss a far lower form. ", "Molecules and crystals passed our check of the changes between like cases, against measured or tabulated enthalpies, which include the vibrations that these energies lack. r²SCAN+rVV10's mean errors, with their shares of the enthalpies' mean size, were 0.17 eV (5%) for 19 sublimations of halides, 0.10 eV (9%) for 13 gaseous dimers and adducts, 0.31 eV (33%) for 9 gas reactions that each exchange two to four F for Cl (half of it from InF₃ alone) and 0.33 eV (35%) for 4 reactions that form gaseous acetylacetonates. In the first two groups its values mostly lie above the enthalpies. On r²SCAN+rVV10's structures the four shares were 4, 8, 50 and 52% in HSE06-D3(BJ); 11, 10, 39 and 46% in rev-vdW-DF2; 43, 42, 41 and 53% in RPBE; 4, 5, 35 and 24% in ωB97M-V.", "Energies are electronic ones, extrapolated to no smearing, with no zero-point, thermal or entropy terms and no spin–orbit coupling. They hold for this slab and coverage, and the slab's size wasn't varied for this case.", "These are differences between minima. No barrier was calculated, nor any decomposition of the ligands, and each gas is the one written molecule, though some would condense or form larger ones."], "values": [{"quantity": "energy to take up the last ligand from its acid", "definition": "[the surface with 1 hfac on its Cd atom and 1 F fewer] + Hhfac → [the surface with 2 hfac on its Cd atom and 2 F fewer] + HF", "eV": {"r²SCAN+rVV10": -0.39, "HSE06-D3(BJ)": -0.06, "rev-vdW-DF2": 0.03, "RPBE": 1.65, "ωB97M-V": -0.38}, "agreement": "The 4 methods with dispersion lie on both sides of zero, and span 0.42 eV, or 108% of r²SCAN+rVV10's value. RPBE, without dispersion, has the opposite sign to r²SCAN+rVV10."}, {"quantity": "energy for the atom to leave with its ligands", "definition": "[the surface with 2 hfac on its Cd atom and 2 F fewer] → [the surface without its Cd atom and 2 F] + Cd(hfac)₂", "eV": {"r²SCAN+rVV10": 4.1, "HSE06-D3(BJ)": 3.17, "rev-vdW-DF2": 2.77, "RPBE": -0.72, "ωB97M-V": 3.95}, "agreement": "The 4 methods with dispersion agree on the sign, and span 1.33 eV, or 32% of r²SCAN+rVV10's value. RPBE, without dispersion, has the opposite sign to r²SCAN+rVV10."}, {"quantity": "energy for the atom to leave as its plain halide", "definition": "[the starting surface] → [the surface without its Cd atom and 2 F] + CdF₂", "eV": {"r²SCAN+rVV10": 4.79, "HSE06-D3(BJ)": 4.23, "rev-vdW-DF2": 3.79, "RPBE": 2.42, "ωB97M-V": 4.73}, "agreement": "The 4 methods with dispersion agree on the sign, and span 1.00 eV, or 21% of r²SCAN+rVV10's value. RPBE, without dispersion, has the same sign as r²SCAN+rVV10."}, {"quantity": "energy of the whole removal from this site", "definition": "[the starting surface] + 2 Hhfac → [the surface without its Cd atom and 2 F] + Cd(hfac)₂ + 2 HF", "eV": {"r²SCAN+rVV10": 3.61, "HSE06-D3(BJ)": 3.05, "rev-vdW-DF2": 2.92, "RPBE": 1.79, "ωB97M-V": 3.48}, "agreement": "The 4 methods with dispersion agree on the sign, and span 0.69 eV, or 19% of r²SCAN+rVV10's value. RPBE, without dispersion, has the same sign as r²SCAN+rVV10."}, {"quantity": "energy of the whole removal from the bulk crystal", "definition": "[one Cd atom's share of the bulk crystal] + 2 Hhfac → Cd(hfac)₂ + 2 HF", "eV": {"r²SCAN+rVV10": 2.14, "HSE06-D3(BJ)": 1.78, "rev-vdW-DF2": 1.67, "RPBE": 0.88, "ωB97M-V": 1.97}, "agreement": "The 4 methods with dispersion agree on the sign, and span 0.47 eV, or 22% of r²SCAN+rVV10's value. RPBE, without dispersion, has the same sign as r²SCAN+rVV10."}], "states": {"about": "All of these are r²SCAN+rVV10's, unless a key names another method. An atom's number is its place in the cell, and a bonded neighbour is any atom within about 1.3 times the sum of the covalent radii. A slab's gap and edges are those of the whole thin slab at its k-points, surface states and underside included, so they aren't the material's own. Where a molecule has no bound empty level, its LUMO is a state of its box. The dipole is the whole cell's, and is positive where its positive end is on top. Numbers differ from state to state. Positions are those of the reacting atom, its ligands and their bonded neighbours, or of the atoms around a vacancy, with the vacuum along +z.", "each": [{"state": "the starting surface", "formula": "Cd₃₆F₇₂", "bonded_neighbours_Å": {"Cd30": "F82 2.32, F85 2.32, F83 2.33, F94 2.33, F49 2.33, F80 2.33, F92 2.33"}, "bonds_that_tie_it_to_the_surface_Å": {"Cd30": [2.32, 2.32, 2.33, 2.33, 2.33, 2.33, 2.33]}, "bader_charges_e": {"Cd30": 1.53}, "gap_eV": {"r²SCAN+rVV10": 3.99, "HSE06-D3(BJ)": 5.39}, "band_edges_from_the_vacuum_eV": {"r²SCAN+rVV10": {"highest_filled": -8.62, "lowest_empty": -4.63}, "HSE06-D3(BJ)": {"highest_filled": -9.58, "lowest_empty": -4.19}}, "dipole_e_Å": 0.01, "positions_Å": "Cd30 3.29 5.69 13.00; F49 1.09 5.69 12.21; F80 3.29 5.69 10.67; F82 4.38 3.79 12.22; F83 4.38 7.59 12.22; F85 2.19 7.59 13.78; F92 2.18 3.79 13.78; F94 5.47 5.69 13.78"}, {"state": "the surface with 1 hfac on its Cd atom and 1 F fewer", "formula": "Cd₃₆C₅HO₂F₇₇", "other_starts_relaxed_by_dft_lie_higher_by_eV": [0.0, 0.07, 0.09], "bonded_neighbours_Å": {"Cd30": "O120 2.27, O108 2.46, F49 2.30, F83 2.32, F82 2.34, F92 2.39, F80 2.40, F85 2.44"}, "bonds_that_tie_it_to_the_surface_Å": {"Cd30": [2.3, 2.32, 2.34, 2.39, 2.4, 2.44]}, "ligands'_bonds_to_metal_atoms_Å": ["hfac: O108–Cd30 2.46, O108–Cd35 2.43, O120–Cd30 2.27"], "rise_from_its_starting_place_Å": 0.13, "bader_charges_e": {"Cd30": 1.52, "O108": -1.22, "O120": -1.16, "sum over the ligands": -0.77}, "gap_eV": {"r²SCAN+rVV10": 2.43, "HSE06-D3(BJ)": 3.33}, "dipole_e_Å": -0.09}, {"state": "the surface with 2 hfac on its Cd atom and 2 F fewer", "formula": "Cd₃₆C₁₀H₂O₄F₈₂", "other_starts_relaxed_by_dft_lie_higher_by_eV": [0.01, 0.01, 0.01], "bonded_neighbours_Å": {"Cd30": "F49 2.26, F82 2.30, F92 2.38, F84 2.38, F80 2.44, O119 2.30, O121 2.53"}, "bonds_that_tie_it_to_the_surface_Å": {"Cd30": [2.26, 2.3, 2.38, 2.38, 2.44]}, "ligands'_bonds_to_metal_atoms_Å": ["hfac: O107–Cd23 2.25, O119–Cd30 2.30", "hfac: O121–Cd30 2.53, O121–Cd33 2.32, O133–Cd30 2.54, O133–Cd35 2.44"], "rise_from_its_starting_place_Å": 0.18, "bader_charges_e": {"Cd30": 1.52, "O107": -1.2, "O119": -1.21, "O121": -1.19, "O133": -1.22, "sum over the ligands": -1.53}, "gap_eV": {"r²SCAN+rVV10": 2.03, "HSE06-D3(BJ)": 2.91}, "band_edges_from_the_vacuum_eV": {"r²SCAN+rVV10": {"highest_filled": -6.75, "lowest_empty": -4.72}, "HSE06-D3(BJ)": {"highest_filled": -7.22, "lowest_empty": -4.31}}, "dipole_e_Å": -0.11, "positions_Å": "Cd23 -0.19 3.77 13.07; Cd30 3.28 5.68 13.17; Cd33 3.39 1.80 13.03; Cd35 6.59 3.71 12.92; F49 1.19 5.44 12.35; F80 3.28 5.72 10.73; F82 4.49 7.45 12.37; F84 2.08 7.72 13.43; F92 4.41 3.84 12.18; O107 0.83 4.38 14.99; C108 0.26 5.23 15.71; C109 -1.14 4.85 16.26; F110 -1.74 3.93 15.49; F111 -1.01 4.32 17.49; F112 -1.97 5.90 16.36; C113 0.76 6.46 16.13; C114 2.07 6.90 15.86; C115 2.37 8.36 16.25; F116 3.46 8.83 15.61; F117 2.62 8.47 17.57; F118 1.35 9.19 15.96; O119 3.02 6.26 15.38; H120 0.11 7.13 16.67; O121 3.52 3.56 14.53; C122 4.09 3.49 15.65; C123 3.61 2.35 16.56; F124 3.21 1.30 15.83; F125 2.56 2.76 17.29; F126 4.56 1.93 17.40; C127 5.06 4.35 16.17; C128 5.68 5.34 15.44; C129 6.66 6.27 16.16; F130 6.46 6.33 17.48; F131 7.92 5.88 15.94; F132 6.53 7.53 15.68; O133 5.61 5.55 14.18; H134 5.32 4.24 17.21"}, {"state": "Hhfac", "formula": "C₅H₂O₂F₆", "bonded_neighbours_Å": {"H1": "O14 1.01"}, "bader_charges_e": {"H1": 0.65, "O14": -1.16}}, {"state": "HF", "formula": "HF", "bonded_neighbours_Å": {"H1": "F2 0.92"}, "bader_charges_e": {"H1": 0.72, "F2": -0.72}}, {"state": "the surface without its Cd atom and 2 F", "formula": "Cd₃₅F₇₀", "other_starts_relaxed_by_dft_lie_higher_by_eV": [0.18, 0.27], "bonded_neighbours_Å": {"F79": "Cd29 2.22, Cd6 2.25, Cd28 2.25", "F82": "Cd30 2.22, Cd7 2.22, Cd29 2.38", "F48": "Cd24 2.19, Cd23 2.25, Cd6 2.33", "F81": "Cd34 2.19, Cd32 2.25, Cd28 2.33", "F90": "Cd32 2.18, Cd23 2.18", "Cd23": "F90 2.18, F48 2.25, F88 2.33, F73 2.34, F49 2.37, F78 2.39", "Cd32": "F90 2.18, F81 2.25, F93 2.33, F83 2.34, F80 2.37, F78 2.39", "Cd7": "F82 2.22, F44 2.24, F71 2.24, F86 2.27, F45 2.28, F91 2.31"}, "gap_eV": {"r²SCAN+rVV10": 3.49, "HSE06-D3(BJ)": 4.94}, "dipole_e_Å": 0.08, "positions_Å": "Cd7 3.45 9.62 12.95; Cd23 0.04 3.79 13.03; Cd32 3.27 1.93 13.03; F48 0.89 5.75 12.31; F79 3.29 5.69 10.60; F81 4.53 3.65 12.31; F82 4.47 7.74 12.34; F90 1.91 3.31 14.03"}, {"state": "Cd(hfac)₂", "formula": "CdC₁₀H₂O₄F₁₂", "bonded_neighbours_Å": {"Cd1": "O2 2.16, O28 2.16, O16 2.16, O14 2.16"}, "bader_charges_e": {"Cd1": 1.41, "O2": -1.18, "O14": -1.18, "O16": -1.18, "O28": -1.18}, "homo_lumo_gap_eV": {"r²SCAN+rVV10": 3.47, "HSE06-D3(BJ)": 4.35}, "positions_Å": "Cd1 10.90 9.35 10.70; O2 11.69 9.96 8.79; C3 12.82 9.62 8.34; C4 13.10 10.23 6.95; F5 12.15 9.84 6.09; F6 13.08 11.56 7.02; F7 14.28 9.86 6.44; C8 13.80 8.81 8.91; C9 13.68 8.20 10.16; C10 14.85 7.32 10.65; F11 15.87 7.28 9.79; F12 15.31 7.80 11.82; F13 14.43 6.07 10.85; O14 12.73 8.24 10.99; H15 14.70 8.64 8.35; O16 10.21 10.77 12.17; C17 9.08 10.75 12.71; C18 8.89 11.90 13.72; F19 9.82 11.82 14.68; F20 9.04 13.08 13.10; F21 7.68 11.89 14.31; C22 8.02 9.86 12.53; C23 8.05 8.78 11.65; C24 6.80 7.88 11.55; F25 6.34 7.88 10.30; F26 5.81 8.28 12.36; F27 7.12 6.62 11.88; O28 8.97 8.39 10.88; H29 7.12 10.02 13.10"}, {"state": "CdF₂", "formula": "CdF₂", "bonded_neighbours_Å": {"Cd1": "F3 1.92, F2 1.92"}, "bader_charges_e": {"Cd1": 1.34, "F3": -0.67}}]}, "run_times": ["r²SCAN+rVV10 relaxation in our DFT code, with the learned potential PET-MAD choosing the steps, 15 runs (105 to 134 atoms): 30 to 267 s each on 16 vCPUs (AMD EPYC, Intel Xeon).", "r²SCAN+rVV10 single point in our DFT code, with a search for lower electronic states, 15 runs (105 to 134 atoms): 50 to 238 s each on 16 vCPUs (AMD EPYC, Intel Xeon, Intel Xeon 6975P-C).", "search for low forms with the learned potential PET-MAD and D3(BJ), 7 runs (105 to 134 atoms): 1,955 to 4,890 s each on 16 vCPUs (AMD EPYC, Intel Xeon).", "search for low forms with the learned potential PET-MAD and D3(BJ) (108 atoms): 2,340 s on 32 vCPUs (AMD EPYC).", "rev-vdW-DF2 single point in our DFT code, with a search for lower electronic states, 5 runs (105 to 134 atoms): 38 to 85 s each on 16 vCPUs (AMD EPYC).", "RPBE single point in our DFT code, with a search for lower electronic states, 5 runs (105 to 134 atoms): 29 to 131 s each on 16 vCPUs (AMD EPYC, Intel Xeon).", "HSE06-D3(BJ) single point in our DFT code, with a search for lower electronic states, 3 runs (105 to 108 atoms): 15 to 16 s each on one H200.", "ωB97M-V single point in our DFT code, with a search for lower electronic states, 3 runs (105 to 108 atoms): 32 to 40 s each on one H200.", "HSE06-D3(BJ) single point in our DFT code, with a search for lower electronic states, 2 runs (121 to 134 atoms): 21 to 23 s each on one H100.", "ωB97M-V single point in our DFT code, with a search for lower electronic states, 2 runs (121 to 134 atoms): 49 to 65 s each on one H100.", "search for a molecule's low forms with the learned potential OrbMol-v2, 4 runs (2 to 29 atoms): 15 to 135 s each on 8 vCPUs (AMD EPYC, Intel Xeon).", "r²SCAN+rVV10 relaxation of a molecule in our DFT code, with the learned potential OrbMol-v2 choosing the steps, 4 runs (2 to 29 atoms): 12 to 206 s each on 16 vCPUs (AMD EPYC, Intel Xeon).", "r²SCAN+rVV10 single point of a molecule in our DFT code, with a search for lower electronic states, 2 runs (15 to 29 atoms): 29 to 177 s each on 16 vCPUs (AMD EPYC, Intel Xeon).", "rev-vdW-DF2 single point of a molecule in our DFT code, with a search for lower electronic states, 2 runs (15 to 29 atoms): 20 to 55 s each on 16 vCPUs (AMD EPYC).", "RPBE single point of a molecule in our DFT code, with a search for lower electronic states, 2 runs (15 to 29 atoms): 13 to 45 s each on 16 vCPUs (AMD EPYC, Intel Xeon).", "HSE06-D3(BJ) single point of a molecule in our DFT code, with a search for lower electronic states (15 atoms): 19 s on one H200.", "ωB97M-V single point of a molecule in our DFT code, with a search for lower electronic states (15 atoms): 22 s on one H200.", "r²SCAN+rVV10 single point of a molecule in our DFT code, with a search for lower electronic states, 2 runs (2 to 3 atoms): 32 to 35 s each on 8 vCPUs (AMD EPYC).", "rev-vdW-DF2 single point of a molecule in our DFT code, with a search for lower electronic states, 2 runs (2 to 3 atoms): 18 to 21 s each on 8 vCPUs (AMD EPYC).", "RPBE single point of a molecule in our DFT code, with a search for lower electronic states, 2 runs (2 to 3 atoms): 9 s each on 8 vCPUs (AMD EPYC).", "HSE06-D3(BJ) single point of a molecule in our DFT code, with a search for lower electronic states, 2 runs (2 to 3 atoms): 19 to 26 s each on 8 vCPUs (AMD EPYC).", "ωB97M-V single point of a molecule in our DFT code, with a search for lower electronic states, 2 runs (2 to 3 atoms): 61 to 66 s each on 8 vCPUs (AMD EPYC).", "HSE06-D3(BJ) single point of a molecule in our DFT code, with a search for lower electronic states (29 atoms): 212 s on 16 vCPUs (AMD EPYC).", "a run of our DFT code that needed more memory (29 atoms): 107 s on 16 vCPUs (AMD EPYC).", "ωB97M-V single point of a molecule in our DFT code, with a search for lower electronic states (29 atoms): 42 s on one H100.", "r²SCAN+rVV10 single point of the bulk crystal in our DFT code, with a search for lower electronic states (3 atoms): 3 s on 16 vCPUs (AMD EPYC).", "rev-vdW-DF2 single point of the bulk crystal in our DFT code, with a search for lower electronic states (3 atoms): 5 s on 16 vCPUs (AMD EPYC).", "RPBE single point of the bulk crystal in our DFT code, with a search for lower electronic states (3 atoms): 4 s on 16 vCPUs (AMD EPYC).", "HSE06-D3(BJ) single point of the bulk crystal in our DFT code, with a search for lower electronic states (3 atoms): 40 s on 16 vCPUs (AMD EPYC).", "ωB97M-V single point of the bulk crystal in our DFT code, with a search for lower electronic states (3 atoms): 17 s on one H200."]}